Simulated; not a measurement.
{"formula": "Mg3SeS2", "space_group": "Immm", "property": "elastic stiffness", "method": {"name": "r²SCAN, from the stresses under strains of about 1% with the atoms relaxed, at 0 K", "program": "dft", "known_error": "In our tests of r²SCAN on semiconductors and insulators without moments, the bulk modulus was typically 6% from the measured one (167 crystals), and the shear modulus 4%, mostly too high (57)."}, "notes": ["The constants are the independent ones, in Voigt's notation, with x along a and y in the plane of a and b.", "The first three moduli are a polycrystal's, as Hill's means of Reuss's and Voigt's bounds, and they give the sound speeds and the Debye temperature. The hydrostatic bulk modulus is a single crystal's, in the limit of zero pressure. The minimum conductivity is Cahill's estimate of what vibrations alone would carry in the same solid fully disordered, at high temperature, and isn't the crystal's.", "An elastically stable crystal can still have unstable vibrations.", "The remaining notes are on the crystal's structure and ground state.", "The gap in r²SCAN is typically 20 to 30% too narrow, by our tests."], "structure": {"cell": {"a": 3.74, "b": 5.302, "c": 11.236}, "sites": [["Mg", "2a", 0, 0, 0], ["Mg", "4i", 0, 0, 0.3254], ["Se", "2d", 0.5, 0, 0.5], ["S", "4j", 0.5, 0, 0.1665]], "relaxed_in": "r²SCAN", "starting_structure": "a calculated one from the Alexandria database"}, "values": {"bulk_modulus_GPa": 74.5, "shear_modulus_GPa": 53.1, "young_modulus_GPa": 129, "poisson_ratio": 0.21, "elastically_stable": true, "elastic_constants_GPa": {"C11": 148, "C12": 41.4, "C13": 34.7, "C22": 140, "C23": 41.6, "C33": 147, "C44": 55.3, "C55": 49.0, "C66": 55.7}, "density_g_per_cm3": 3.22, "hydrostatic_bulk_modulus_GPa": 74.5, "bulk_modulus_bounds_GPa": [74.5, 74.5], "shear_modulus_bounds_GPa": [53.0, 53.2], "universal_anisotropy_index": 0.02, "bulk_over_shear_modulus": 1.4, "young_moduli_along_x_y_z_GPa": [132, 121, 131], "linear_compressibilities_along_x_y_z_per_TPa": [4.44, 4.5, 4.49], "longitudinal_sound_speed_km_per_s": 6.72, "transverse_sound_speed_km_per_s": 4.06, "mean_sound_speed_km_per_s": 4.49, "debye_temperature_K": 505, "minimum_lattice_thermal_conductivity_W_per_m_K": 1.2}, "ground_state": {"method": "r²SCAN", "program": "dft", "energy_above_hull_meV_per_atom": 15, "magnetic_order": "none"}, "run_times": {"this_property": ["r²SCAN relaxation in a fixed cell for the elastic constants, 6 runs (6 atoms, 160 k-points, 3 steps): 8 to 13 s each on 4 vCPUs (AMD EPYC), summing to 67 s."]}}